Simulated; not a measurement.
{"formula": "NiIrAu", "space_group": "P4/nmm", "property": "Mössbauer parameters", "of": {"nucleus": "193Ir"}, "method": {"name": "r²SCAN", "program": "dft", "known_error": "These runs use the DFT code's usual PAW data, as the ground state did."}, "notes": ["The hyperfine field rests on the calculated magnetic order, leaves out its orbital and dipolar parts, which can be as large, and isn't given as a value. It has hardly been tested at this nucleus, and may be several times off.", "Spin–orbit coupling is left out, which can move the gradients at and beside Ir and Au. In our tests it moved some heavy elements' by next to nothing, and Bi's in Bi₂Se₃ by over half.", "The gradients are those of the magnetic state, whose order, uneven filling of the orbitals or slight distortion can give a site a gradient or an asymmetry that the structure's symmetry forbids.", "The line was fitted to shifts from −2.26 to +0.26 mm/s, so one outside that range may be further off.", "The remaining notes are on the crystal's structure and ground state.", "r²SCAN can give a metal moments that are too large, or that the real one lacks, and can choose the wrong order."], "structure": {"origin_choice": 2, "cell": {"a": 2.735, "c": 11.349}, "sites": [["Ni", "2c", 0.25, 0.25, 0.2316], ["Ir", "2c", 0.25, 0.25, 0.9173], ["Au", "2c", 0.25, 0.25, 0.6015]], "relaxed_in": "r²SCAN", "starting_structure": "a calculated one from the Alexandria database"}, "values": {"sites": {"Ir": {"isomer_shift_mm_per_s": 0.29, "quadrupole_splitting_mm_per_s": 0.14, "Vzz_1e21_V_per_m2": 0.9, "asymmetry": 0, "Vzz_axis": "along c", "contact_hyperfine_field_T": null}}}, "ground_state": {"method": "r²SCAN", "program": "dft", "energy_above_hull_meV_per_atom": 68, "magnetic_order": "antiferromagnetic"}, "notes_on_the_results": {"notes": ["The parameters are for atoms at rest. Velocities are for the γ ray of 73 keV. The splitting has the sign of eQVzz, for the ground level's tabulated quadrupole moment Q of +751 mb (Stone, IAEA, INDC(NDS)-0833, 2021).", "At Ir, a coarser mesh of k-points changes the quadrupole splitting by 0.02 mm/s.", "At Ir the calculation gives a contact hyperfine field of size 14.6 T.", "By Löwdin's projections in the DFT code, Ir's d orbitals hold 7.92 electrons, and dxy + dx²−y² − (dxz + dyz)/2 − dz² is −0.06, with z along the axis of Vzz. These counts move charge from anions to cations, so they compare only between sites with like neighbours, and to about 0.03 electron. A positive imbalance makes Vzz more positive, but uneven p orbitals, which aren't counted, often outweigh it.", "The isomer shift is against Ir metal, from the density at the nucleus by a straight line that is fitted to the measured shifts of 7 sites. So few sites make the known error itself unsure, and five of them are complex ions, which we calculated in salts of our own choice."]}, "run_times": {"this_property": ["r²SCAN single point with electric field gradients (12 atoms, 1,156 k-points, spin-polarised): 1.9 min on 16 vCPUs (Intel Xeon).", "r²SCAN single point with electric field gradients on a coarser k-mesh as a check (12 atoms, 676 k-points, spin-polarised): 75 s on 4 vCPUs (Intel Xeon).", "r²SCAN single point (12 atoms, 648 k-points, spin-polarised): 48 s on 16 vCPUs (AMD EPYC).", "Together these used 48 vCPU-minutes."]}}